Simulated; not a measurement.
{"formula": "Rb4NaH5", "space_group": "R-3m", "property": "refractive index and optical absorption", "method": {"name": "r²SCAN by independent particles, moved to HSE06's gap, without excitons, local fields, phonons or spin–orbit coupling", "program": "dft", "known_error": "In our tests on 54 crystals with direct gaps over 1.2 eV, it missed the refractive index measured below the gap by 3% on average, while Abbe numbers were about a quarter too high, and absorption near the edge was often only half the measured."}, "notes": ["The onsets share the error of HSE06's gap. In our tests on 150 semiconductors to which it gave 1 to 4 eV, HSE06 missed the measured gap by 0.3 eV on average, and was up to about 1 eV too narrow in ionic ones.", "Coordinates of k are in the reciprocal axes of the conventional cell.", "The remaining notes are on the crystal's structure and ground state.", "The gap in r²SCAN is typically 20 to 30% too narrow, by our tests."], "values": {"refractive_index_at_long_wavelengths": 1.63, "electronic_permittivity": 2.64, "refractive_index_at_589_nm": 1.68, "refractive_index_at_589_nm_by_polarisation": {"across c": 1.68, "along c": 1.67}, "birefringence_at_long_wavelengths": 0.003, "birefringence_at_589_nm": 0.006, "abbe_number": 16, "onset_of_direct_absorption_at_1_per_μm_eV": 3.94, "onset_above_band_gap_eV": 0.06, "onset_of_direct_absorption_at_10_per_μm_eV": 4.12, "direct_absorption_at_589_nm_per_μm": 0, "efficiency_of_an_ideal_solar_cell_0.5_μm_thick_by_direct_absorption_percent": 0.0}, "structure": {"cell": {"a": 4.061, "c": 50.68}, "sites": [["Rb", "6c", 0, 0, 0.2018], ["Rb", "6c", 0, 0, 0.3946], ["Na", "3a", 0, 0, 0], ["H", "3b", 0, 0, 0.5], ["H", "6c", 0, 0, 0.0964], ["H", "6c", 0, 0, 0.3076]], "relaxed_in": "r²SCAN", "starting_structure": "a calculated one from the Alexandria database"}, "ground_state": {"method": "r²SCAN", "program": "dft", "energy_above_hull_meV_per_atom": 39, "magnetic_order": "none"}, "notes_on_the_results": {"notes": ["Every transition is moved up by 0.57 eV, which makes the least direct gap 3.94 eV, as in HSE06. The band gap in HSE06 is 3.88 eV, and without phonons nothing is absorbed between the two.", "The transition across r²SCAN's least direct gap, at a point near k = (0, 0.49, 0.07), is allowed: its Kane energy 2|p|²/m is 1.47 eV, as a mean over polarisations (2.0 across c and 0.39 along c).", "Up to 11 eV, the mean ε₂, smoothed by 0.1 eV, has peaks of 2.8 at 5.4 eV, 2.6 at 6.6 eV, 2.6 at 7.0 eV and 1.9 at 8.4 eV."]}, "run_times": {"this_property": ["HSE06 single point with band energies (10 atoms, 25 k-points, bands at 4 k-points): 7 s on 16 vCPUs (Intel Xeon).", "r²SCAN single point with independent-particle optics (10 atoms, 100 k-points, 70 bands, k·p interpolation between the k-points): 34 s on 4 vCPUs (Intel Xeon).", "r²SCAN single point with independent-particle optics (10 atoms, 100 k-points, 1 k-point for the optics, 21 empty bands): 13 s on 4 vCPUs (Intel Xeon).", "Together these used 5.0 vCPU-minutes."]}}